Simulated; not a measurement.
{"formula": "KMgPuCl6", "space_group": "P-31c", "property": "electric field gradients and quadrupole couplings", "method": {"name": "r²SCAN+U (U = 1 eV on Pu)", "program": "dft", "known_error": "In our tests on 74 crystals, none a known magnet or with a U, 83 quadrupole couplings lay typically 10% from the measured ones, but small ones can be far off, and in four salts with nearly degenerate d orbitals Fe's Mössbauer splittings were mostly 1.6 to 3 times too large."}, "notes": ["The gradients are for atoms at rest. Vzz is the tensor's principal value of largest size. A coupling is the size of eQVzz/h, for the isotope's tabulated quadrupole moment Q (Stone, IAEA, INDC(NDS)-0833, 2021).", "Spin–orbit coupling is left out, which can move the gradients at and beside Pu. In our tests it moved some heavy elements' by next to nothing, and Bi's in Bi₂Se₃ by over half.", "The remaining notes are on the crystal's structure and ground state.", "With spin–orbit coupling a gap in r²SCAN+U is usually too narrow, so it needn't be nearer the real one than the gap without.", "r²SCAN+U can choose the wrong magnetic order, or give one to a crystal that really has none."], "caution": "The crystal's structure or ground state is in some doubt; see the notes after the results.", "values": {"sites": {"K": {"Vzz_1e21_V_per_m2": -0.36, "asymmetry": 0.24, "isotope": "39K", "quadrupole_coupling_size_MHz": 0.525, "highest_NQR_line_MHz": 0.265}, "Mg": {"Vzz_1e21_V_per_m2": -0.064, "asymmetry": 0.45, "isotope": "25Mg", "quadrupole_coupling_size_MHz": 0.308, "highest_NQR_line_MHz": 0.089}, "Pu": {"Vzz_1e21_V_per_m2": null}, "Cl": {"Vzz_1e21_V_per_m2": -4.71, "asymmetry": 0.32, "isotope": "35Cl", "quadrupole_coupling_size_MHz": 9.31, "highest_NQR_line_MHz": 4.74}}}, "structure": {"cell": {"a": 6.872, "c": 13.367}, "sites": [["K", "2b", 0, 0, 0], ["Mg", "2c", "1/3", "2/3", 0.25], ["Pu", "2d", "2/3", "1/3", 0.25], ["Cl", "12i", 0.0243, 0.3787, 0.1409]], "relaxed_in": "r²SCAN+U (U = 1 eV on Pu)", "starting_structure": "a calculated one from the Alexandria database"}, "ground_state": {"method": "r²SCAN+U", "program": "dft", "energy_above_hull_meV_per_atom": 26, "magnetic_order": "ferromagnetic", "kind_of_order_is_decided_in_this_method": false}, "notes_on_the_results": {"notes": ["In 10²¹ V/m², Vzz comes out as +15.8 (asymmetry 0.28) at Pu. That isn't given as a value, since the f shell may be partly filled, and this calculation can't be relied on for which of its orbitals are filled.", "By Löwdin's projections, Cl's p orbital along the axis of Vzz holds 1.90 electrons, and the two across it 1.84 each on average. These counts move charge from anions to cations, so they compare only between sites with like neighbours, and to about 0.03 electron. In our tests an imbalance of under 0.2 electron followed the gradient poorly.", "The gradients are those of the magnetic state, whose order, uneven filling of the orbitals or slight distortion can give a site a gradient or an asymmetry that the structure's symmetry forbids. Where it makes a site's atoms differ, the largest is given. Vzz runs from −4.71 to −4.23 at Cl. An NQR line leaves out the hyperfine field of that order, which would split it.", "The remaining notes are on the crystal's structure and ground state.", "The ground state's moments on plutonium are the spins alone, without the orbital moments that spin–orbit coupling brings. The real moments on plutonium, and their order, may be quite different, or they may vanish.", "The magnetic order is undecided, since the lowest states are too close to rank with confidence.", "An order of the f orbitals shifts atoms by up to 0.02 Å, which is averaged out in the structure that is given.", "The electrons with a U may settle in several states, and this is the lowest that a search found in this cell."]}, "run_times": {"this_property": ["r²SCAN+U single point with electric field gradients (18 atoms, 75 k-points, spin-polarised): 65 s on 16 vCPUs (Intel Xeon).", "r²SCAN+U single point (18 atoms, 75 k-points, spin-polarised): 79 s on 16 vCPUs (Intel Xeon).", "Together these used 38 vCPU-minutes."]}}